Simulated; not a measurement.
{"material": "amorphous SiO₂/largely crystalline HfO₂ with an oxide layer of 75% Ge and 25% Ce", "family": "dipole layers between amorphous silica and largely crystalline hafnia", "design": {"dopant": "Ge", "codopant": "Ce", "share": 25}, "added_cations_1e14_per_cm2": {"Ce": 1.81, "Ge": 5.44}, "method": "Learned potentials made this structure. NEP89 quenched the two films, and PET-MAD relaxed them, and then, with every mass set to 25 u, melted the middle of the stack at 5000 K, held it at 3200 K for 4.5 ps, cooled it to 1400 K in 9 ps and then to 100 K, and relaxed it. r²SCAN at 500 eV (PAW, Γ point, dipole correction) then relaxed it for up to 12 steps, towards 0.12 eV/Å. Atoms tagged 0 stayed where the potentials put them, and those tagged 2 moved as one body. The undoped stacks' and crystalline oxides' values were calculated beforehand in the DFT code, with the same PAW files. A threshold shift is the vacuum step of a blank, which is the same stack with a layer of HfO₂, less this stack's.", "check_against_measurements": "This method missed its check: for six elements, differences between mean shifts were 0.32 V off, where 0.25 was allowed and predicting no change gives 0.44. That supports a large change's direction, and not its size. The other quantities are unchecked. No measured shift was compared for Ce. No measured shift was compared for Ge.", "limits": "There is no silicon channel, gate metal or fixed charge, and the layer was put at the interface by hand. The potentials have no explicit long-range electrostatics. PET-MAD's energies favour large dipoles more than r²SCAN's do, so it probably exaggerates differences between layers. The slab's free faces can set its gap. The melt's height is fixed by an assumed volume for each oxide, which the added thickness mostly repeats.", "note": "This is one small glass. Its step scatters from glass to glass by 0.6 to 1.2 V, depending on the layer, so only the mean of many is a prediction. A state's shares are as the DFT code divides it among the atoms, and another division would give other shares.", "zero_of_the_shifts": "The blank only adds HfO₂ to HfO₂, which should shift nothing, yet its vacuum step lies 0.26 ± 0.05 V from that of the stack with no layer, for an unknown cause. So the zero of these shifts is unsure by about that much, and those from the blank were mostly more negative than the measured ones.", "threshold_shift_of_all_cells_V": {"mean": -0.281, "standard_error": 0.07, "cells": 121, "mean_from_the_stack_with_no_layer": -0.006}, "r2SCAN": {"vacuum_step_hafnia_less_silica_eV": -1.438, "slab_gap_eV": 1.994, "highest_filled_state_shares": {"Si": 0.0, "O": 0.95, "Hf": 0.04, "Ge": 0.0, "Ce": 0.0}, "lowest_empty_state_shares": {"Si": 0.0, "O": 0.05, "Hf": 0.0, "Ge": 0.0, "Ce": 0.94}, "threshold_shift_V": -0.042, "largest_force_left_eV_per_angstrom": 0.069, "dopants": {"Ce": {"effective_coordination_number": 4.83, "oxygen_bond_angstrom": 2.194, "share_of_its_oxygens_on_Si": 0.11, "share_of_its_oxygens_on_Hf": 0.78}, "Ge": {"effective_coordination_number": 4.01, "oxygen_bond_angstrom": 1.762, "share_of_its_oxygens_on_Si": 0.4, "share_of_its_oxygens_on_Hf": 0.35}}, "Si_O_Si_bridges": 42, "oxygens_on_one_Si": 12, "O_O_bonds": 0}, "structure_from_the_learned_potentials": {"cell_angstrom": [10.5, 10.5, 29.0], "elements": "Si O Si O O O O O O Si O O Si O O O Si O O O Si O O O Si O O O O O Si O Si Si Si Si Si Si O O O O O Si Si O O O Si O O Si O Si Si O O Si O Si O O O O Si O O O O O Si O O Hf O O O O O O O O Hf Hf O Hf O O Hf O O O O O O O O O Hf Hf Hf Hf Hf Hf Hf O Hf O O O O O Hf Hf Hf Hf O O O Hf O O O Hf O O O Hf O O O O O Hf Hf O O O O Hf O Hf O O O O Ge O O O Ce Ce Ge O O O O O O Ge O O O O Ge O Ge Ge", "tags": "001010011000010001111111000001010000111000110110110101100110010001101110211221221112112121212112221212111221111211212211222211222212122112121221111111111111111111111111", "positions_angstrom": [[4.132, 8.754, 5.772], [2.688, 8.373, 5.07], [5.343, 6.905, 15.822], [7.721, 10.191, 6.133], [6.05, 5.899, 14.781], [3.812, 10.216, 6.38], [1.936, 1.716, 5.89], [4.267, 2.95, 10.079], [8.612, 8.428, 16.188], [5.612, 3.394, 6.484], [0.353, 2.418, 7.98], [10.269, 0.332, 6.486], [8.254, 7.881, 8.307], [0.274, 4.243, 13.961], [8.756, 3.938, 7.742], [3.432, 5.638, 8.19], [9.342, 2.672, 8.574], [2.119, 1.704, 10.697], [5.443, 6.932, 11.302], [6.774, 2.465, 10.498], [3.925, 7.496, 11.286], [6.258, 4.934, 10.035], [8.432, 3.182, 12.555], [1.428, 6.166, 9.769], [0.407, 1.832, 6.442], [3.043, 1.366, 8.16], [9.001, 9.326, 8.29], [4.945, 4.82, 6.06], [0.233, 7.231, 5.391], [2.808, 6.516, 11.951], [9.237, 6.753, 5.83], [3.478, 7.795, 9.74], [8.638, 3.799, 6.115], [2.546, 6.866, 8.815], [3.883, 5.871, 6.635], [1.753, 7.31, 5.917], [1.476, 5.755, 11.35], [8.23, 2.299, 11.18], [4.338, 0.31, 10.175], [9.83, 2.774, 5.614], [2.514, 5.866, 5.74], [5.71, 3.415, 8.088], [7.772, 10.067, 13.841], [1.751, 2.599, 12.016], [7.04, 8.724, 5.914], [5.292, 2.698, 14.511], [0.295, 2.085, 12.574], [8.46, 1.379, 8.096], [5.756, 3.451, 9.686], [9.325, 2.906, 10.146], [4.424, 7.41, 6.66], [9.146, 6.948, 12.347], [5.634, 8.903, 5.11], [6.793, 6.308, 10.67], [9.823, 3.025, 13.479], [9.16, 6.843, 7.453], [8.917, 5.226, 5.402], [3.424, 1.583, 9.736], [7.664, 7.237, 9.654], [3.354, 1.25, 6.591], [6.888, 8.104, 7.436], [0.085, 6.325, 11.966], [7.098, 3.296, 5.818], [4.581, 2.198, 6.08], [8.854, 0.055, 7.246], [5.063, 0.739, 12.695], [3.972, 8.933, 12.019], [1.863, 7.658, 7.537], [8.809, 7.004, 13.909], [6.429, 9.547, 11.278], [4.935, 10.15, 11.532], [8.114, 7.74, 5.167], [9.238, 1.59, 23.876], [7.23, 1.52, 18.252], [8.081, 5.002, 20.25], [6.429, 1.588, 23.926], [9.239, 5.092, 23.873], [7.971, 6.69, 18.394], [1.499, 3.339, 22.114], [3.994, 8.589, 23.877], [5.399, 8.385, 19.998], [2.877, 5.178, 20.284], [1.435, 8.502, 18.663], [0.033, 10.337, 23.502], [8.282, 3.29, 18.23], [4.17, 3.412, 19.825], [3.989, 1.595, 23.872], [6.51, 3.948, 16.653], [7.866, 1.59, 22.403], [8.516, 10.384, 18.343], [4.03, 6.838, 21.917], [0.078, 8.575, 20.135], [9.245, 8.591, 23.876], [6.029, 0.279, 19.274], [5.944, 8.419, 15.518], [3.986, 5.092, 23.877], [6.428, 5.088, 23.927], [4.024, 3.346, 21.917], [6.879, 4.918, 18.402], [5.283, 6.839, 23.503], [0.151, 3.871, 15.959], [2.618, 5.09, 22.401], [9.507, 3.402, 19.823], [9.39, 6.827, 19.828], [4.2, 6.851, 19.733], [6.749, 3.34, 22.113], [0.036, 6.839, 23.498], [9.159, 5.397, 16.11], [8.228, 1.625, 20.228], [0.288, 1.786, 19.863], [1.667, 5.271, 16.478], [9.275, 3.338, 21.919], [1.552, 5.167, 18.65], [1.542, 1.815, 18.148], [7.866, 5.09, 22.402], [4.209, 10.273, 19.684], [9.278, 10.338, 21.919], [1.18, 5.09, 23.924], [5.353, 5.226, 19.721], [9.728, 10.481, 19.874], [1.179, 1.588, 23.93], [6.435, 8.591, 23.928], [6.752, 10.338, 22.11], [5.279, 3.34, 23.5], [6.889, 0.277, 16.496], [9.04, 8.484, 11.777], [6.754, 6.841, 22.116], [5.286, 10.338, 23.501], [1.502, 10.34, 22.114], [4.029, 10.336, 21.92], [0.144, 5.157, 20.128], [9.279, 6.841, 21.916], [0.269, 3.667, 18.099], [2.622, 8.59, 22.403], [2.615, 1.59, 22.403], [3.243, 1.558, 20.253], [4.591, 9.118, 17.768], [1.505, 6.841, 22.108], [0.276, 6.899, 18.231], [0.029, 3.338, 23.503], [8.104, 8.554, 20.263], [7.871, 8.59, 22.404], [1.186, 8.588, 23.926], [2.837, 8.65, 20.152], [0.779, 10.361, 18.416], [0.695, 7.352, 15.178], [7.359, 9.48, 15.414], [8.568, 0.753, 11.451], [5.806, 2.874, 18.914], [5.615, 6.533, 17.408], [6.911, 8.689, 18.414], [6.953, 3.993, 14.751], [7.937, 9.787, 12.12], [1.66, 4.161, 11.551], [2.807, 2.336, 13.218], [7.909, 6.017, 11.808], [1.109, 2.134, 16.284], [3.754, 6.959, 15.406], [2.813, 6.827, 18.204], [2.166, 6.964, 16.097], [3.262, 0.649, 17.89], [9.115, 2.719, 14.935], [2.173, 8.806, 16.628], [2.812, 3.475, 18.383], [9.501, 7.001, 15.505], [3.712, 0.218, 15.06], [3.576, 9.956, 16.608], [4.167, 1.531, 13.956]]}, "structure_after_r2SCAN": {"cell_angstrom": [10.5, 10.5, 29.0], "elements": "Si O Si O O O O O O Si O O Si O O O Si O O O Si O O O Si O O O O O Si O Si Si Si Si Si Si O O O O O Si Si O O O Si O O Si O Si Si O O Si O Si O O O O Si O O O O O Si O O Hf O O O O O O O O Hf Hf O Hf O O Hf O O O O O O O O O Hf Hf Hf Hf Hf Hf Hf O Hf O O O O O Hf Hf Hf Hf O O O Hf O O O Hf O O O Hf O O O O O Hf Hf O O O O Hf O Hf O O O O Ge O O O Ce Ce Ge O O O O O O Ge O O O O Ge O Ge Ge", "tags": "001010011000010001111111000001010000111000110110110101100110010001101110211221221112112121212112221212111221111211212211222211222212122112121221111111111111111111111111", "positions_angstrom": [[4.132, 8.754, 5.772], [2.688, 8.373, 5.07], [5.322, 7.302, 15.822], [7.721, 10.191, 6.133], [6.06, 6.318, 14.785], [3.812, 10.216, 6.38], [1.936, 1.716, 5.89], [4.233, 3.048, 10.063], [8.548, 8.778, 16.169], [5.612, 3.394, 6.484], [0.353, 2.418, 7.98], [10.269, 0.332, 6.486], [8.254, 7.881, 8.307], [0.219, 4.532, 13.965], [8.756, 3.938, 7.742], [3.432, 5.638, 8.19], [9.342, 2.672, 8.574], [2.071, 1.844, 10.697], [5.413, 7.027, 11.316], [6.763, 2.595, 10.541], [3.895, 7.599, 11.276], [6.217, 5.027, 10.03], [8.458, 3.338, 12.561], [1.398, 6.231, 9.76], [0.407, 1.832, 6.442], [3.043, 1.366, 8.16], [9.001, 9.326, 8.29], [4.945, 4.82, 6.06], [0.233, 7.231, 5.391], [2.759, 6.645, 11.95], [9.237, 6.753, 5.83], [3.476, 7.827, 9.715], [8.638, 3.799, 6.115], [2.546, 6.866, 8.815], [3.883, 5.871, 6.635], [1.753, 7.31, 5.917], [1.422, 5.893, 11.354], [8.234, 2.436, 11.201], [4.291, 0.427, 10.216], [9.83, 2.774, 5.614], [2.514, 5.866, 5.74], [5.71, 3.415, 8.088], [7.76, 10.343, 13.823], [1.739, 2.756, 12.017], [7.04, 8.724, 5.914], [5.392, 3.042, 14.333], [0.32, 2.272, 12.69], [8.46, 1.379, 8.096], [5.733, 3.532, 9.684], [9.327, 2.978, 10.134], [4.424, 7.41, 6.66], [9.098, 7.098, 12.366], [5.634, 8.903, 5.11], [6.76, 6.39, 10.69], [9.824, 3.249, 13.53], [9.16, 6.843, 7.453], [8.917, 5.226, 5.402], [3.379, 1.68, 9.735], [7.673, 7.272, 9.672], [3.354, 1.25, 6.591], [6.888, 8.104, 7.436], [0.029, 6.493, 11.933], [7.098, 3.296, 5.818], [4.581, 2.198, 6.08], [8.854, 0.055, 7.246], [5.059, 0.855, 12.729], [3.94, 9.04, 12.005], [1.863, 7.658, 7.537], [8.814, 7.157, 13.94], [6.393, 9.684, 11.288], [4.899, 10.274, 11.561], [8.114, 7.74, 5.167], [9.318, 2.06, 23.877], [7.268, 1.984, 18.225], [8.132, 5.451, 20.234], [6.509, 2.057, 23.927], [9.318, 5.562, 23.874], [7.979, 7.165, 18.423], [1.579, 3.809, 22.115], [4.074, 9.058, 23.878], [5.476, 8.834, 20.027], [2.935, 5.656, 20.275], [1.472, 8.958, 18.678], [0.113, 10.807, 23.503], [8.338, 3.741, 18.2], [4.225, 3.885, 19.827], [4.069, 2.065, 23.873], [6.546, 4.344, 16.606], [7.946, 2.059, 22.404], [8.568, 10.863, 18.319], [4.11, 7.308, 21.918], [0.144, 9.025, 20.155], [9.324, 9.06, 23.877], [6.072, 0.745, 19.251], [5.866, 8.84, 15.526], [4.066, 5.562, 23.878], [6.508, 5.558, 23.928], [4.104, 3.816, 21.918], [6.911, 5.358, 18.362], [5.363, 7.309, 23.504], [0.13, 4.247, 15.991], [2.697, 5.56, 22.402], [9.544, 3.852, 19.822], [9.436, 7.282, 19.826], [4.256, 7.318, 19.702], [6.829, 3.809, 22.114], [0.116, 7.309, 23.499], [9.159, 5.781, 16.203], [8.266, 2.091, 20.215], [0.336, 2.233, 19.894], [1.639, 5.678, 16.482], [9.355, 3.808, 21.92], [1.588, 5.598, 18.654], [1.592, 2.257, 18.179], [7.946, 5.559, 22.403], [4.268, 10.724, 19.705], [9.358, 10.807, 21.92], [1.259, 5.56, 23.925], [5.405, 5.692, 19.706], [9.768, 10.929, 19.869], [1.258, 2.058, 23.931], [6.515, 9.06, 23.929], [6.832, 10.808, 22.112], [5.358, 3.809, 23.501], [6.886, 0.665, 16.492], [8.963, 8.624, 11.796], [6.834, 7.31, 22.117], [5.366, 10.807, 23.502], [1.582, 10.809, 22.115], [4.108, 10.806, 21.921], [0.194, 5.613, 20.132], [9.358, 7.31, 21.917], [0.315, 4.085, 18.129], [2.701, 9.06, 22.404], [2.695, 2.06, 22.404], [3.308, 2.026, 20.254], [4.61, 9.519, 17.83], [1.585, 7.311, 22.11], [0.299, 7.363, 18.233], [0.109, 3.808, 23.504], [8.188, 9.052, 20.257], [7.95, 9.059, 22.405], [1.265, 9.058, 23.927], [2.897, 9.098, 20.15], [0.814, 10.807, 18.429], [0.666, 7.784, 15.239], [7.309, 9.854, 15.411], [8.573, 0.889, 11.455], [5.864, 3.354, 18.908], [5.625, 6.932, 17.399], [6.96, 9.162, 18.425], [6.984, 4.421, 14.691], [7.893, 9.952, 12.125], [1.591, 4.304, 11.549], [2.868, 2.582, 13.163], [7.847, 6.138, 11.878], [1.133, 2.543, 16.317], [3.733, 7.312, 15.418], [2.827, 7.262, 18.174], [2.156, 7.382, 16.139], [3.301, 1.068, 17.914], [9.094, 3.042, 14.996], [2.209, 9.237, 16.624], [2.86, 3.927, 18.394], [9.486, 7.367, 15.538], [3.781, 0.643, 15.123], [3.62, 10.36, 16.643], [4.247, 1.835, 13.91]]}, "run_times": ["melt and quench of 2 cells with the learned potential PET-MAD, 64 runs (168 atoms): 2,099 to 6,248 s each on 4 vCPUs (AMD EPYC, Intel Xeon).", "r²SCAN relaxation, 127 runs (168 atoms): 336 to 10,335 s each on 16 vCPUs (AMD EPYC, Intel Xeon).", "HSE06 single point, 4 runs (168 atoms): 605 to 1,280 s each on 16 vCPUs (AMD EPYC, Intel Xeon)."]}